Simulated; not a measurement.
{"formula": "MgCrB4", "space_group": "P6/mmm", "property": "magnetic ground state among collinear orders", "method": {"name": "r²SCAN", "program": "dft", "known_error": "On metals of V to Ni other than oxides and halides in our tests, it told rightly whether a magnet has a net moment or is an antiferromagnet in 82 of 96, made strong magnets' net moments 14% too large on average, and gave moments to 13 of 22 that have no magnetic order. Its competing phases and elements may have used any of our builds. Put on one zero, their energies agreed within 0.13 meV per atom in nine of ten, but about one magnetic run in fifty ended in another state."}, "notes": ["The moments are spins alone, and a site's is that within a sphere whose radius is about 0.4 of its atom's shortest bond.", "r²SCAN puts the magnetic metals Cr, Fe and Co too low in energy beside many of their compounds, so one that has been made can seem unstable, most of all where that element is among its competing phases.", "Plain r²SCAN's moments in the antiferromagnetic metals that we tested were about right where the measured ones are large, but 1 to 2 μB too high where those are about 2 μB or less. Plain r²SCAN also gives moments, small or large, to many metals that have no magnetic order."], "caution": "Some of these results are doubtful; see the notes after them.", "structure": {"cell": {"a": 3.007, "c": 6.688}, "sites": [["Mg", "1a", 0, 0, 0], ["Cr", "1b", 0, 0, 0.5], ["B", "4h", "1/3", "2/3", 0.2686]], "relaxed_in": "r²SCAN", "starting_structure": "a calculated one from the Open Quantum Materials Database"}, "values": {"magnetic_order": "antiferromagnetic", "kind_of_order_is_decided_in_this_method": true, "net_moment_μB_per_formula_unit": 0.0, "site_moments_μB": {"Cr": [2.27, -2.27]}, "list_of_orders": [{"order": "the ground state's order (spins opposed in 2/3 of the Cr–Cr pairs at 3.01 Å and all at 6.63 Å)", "energy_meV_per_magnetic_atom": -72}, {"order": "spins opposed in 2/3 of the Cr–Cr pairs at 3.01 Å and half at 6.63 Å", "energy_meV_per_magnetic_atom": -50}, {"order": "spins opposed in 2/3 of the Cr–Cr pairs at 3.01 Å and none at 6.63 Å", "energy_meV_per_magnetic_atom": -37}, {"order": "spins opposed in 1/3 of the Cr–Cr pairs at 3.01 Å and all at 6.63 Å", "energy_meV_per_magnetic_atom": -37}, {"order": "parallel spins", "energy_meV_per_magnetic_atom": 0}]}, "ground_state": {"method": "r²SCAN", "program": "dft", "energy_above_hull_meV_per_atom": 16}, "notes_on_the_results": {"notes": ["By their coarse meshes of k-points, the list's energies can be several meV off.", "The crystal lies 16 meV per atom above another structure of this formula, one from OQMD in space group Pbam.", "Spins are opposed in 2/3 of the Cr–Cr pairs at 3.01 Å. The spins form alternating (101) layers, 2.4 Å apart.", "This is the lowest state found from 12 collinear starts. The list's distances and energies, per Cr, are from rougher runs with fewer k-points, on the structure relaxed from parallel spins. With the two compared states relaxed and with the full k-points, this state lies 86 meV per Cr below parallel spins. The list leaves out further states, from +2.6 up.", "In its magnetic order, a distortion strains the crystal by up to 0.6%, which is averaged out in the structure that is given."]}}